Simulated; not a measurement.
{"formula": "AgAsSe3F6", "space_group": "C2/m", "property": "spin–orbit splittings at the band edges", "method": {"name": "r²SCAN with spin–orbit coupling", "program": "dft", "known_error": "In our tests on 11 semiconductors with no atom heavier than tellurium, r²SCAN's split-off energies were typically 5% under the measured ones (in Carrier and Wei, arXiv:cond-mat/0403409), while its gaps are usually too narrow, and its spin splittings have had only one test against measurement (Sakano et al., arXiv:1205.3005)."}, "notes": ["The bands, and so the gap, were made self-consistent with spin–orbit coupling, with no atom moved.", "The crystal has an inversion, which with time reversal keeps every level twofold, so no band's spins are split.", "Coordinates of k are in the reciprocal axes of the conventional cell.", "The remaining notes are on the crystal's structure and ground state.", "r²SCAN+rVV10 puts Cu's and Ag's filled d levels too high, so such a compound's gap is typically 1 to 2 eV too narrow, and can close."], "structure": {"cell": {"a": 9.196, "b": 15.287, "c": 5.228, "beta": 92.59}, "sites": [["Ag", "2a", 0, 0, 0], ["Ag", "2d", 0, 0.5, 0.5], ["As", "4g", 0, 0.3244, 0], ["Se", "4i", 0.2249, 0, 0.6195], ["Se", "8j", 0.1099, 0.1184, 0.3949], ["F", "8j", 0.099, 0.3278, 0.2906], ["F", "8j", 0.1123, 0.2445, 0.8837], ["F", "8j", 0.1148, 0.4066, 0.887]], "relaxed_in": "r²SCAN+rVV10", "starting_structure": "a measured one from the Crystallography Open Database"}, "values": {"r²SCAN_gap_without_the_coupling_eV": 1.92, "r²SCAN_gap_with_the_coupling_eV": 1.89, "valence_top_at": "zone-boundary point k = (0, 1, 0)", "conduction_bottom_at": "near k = (0.19, 0.98, −0.1)", "valence_spin_splitting_meV": 0, "valence_spin_splitting_coefficient_α_eV_Å": 0, "conduction_spin_splitting_meV": 0, "conduction_spin_splitting_coefficient_α_eV_Å": 0}, "ground_state": {"method": "r²SCAN+rVV10", "program": "dft", "energy_above_hull_meV_per_atom": 0, "magnetic_order": "none"}, "notes_on_the_results": {"notes": ["Without the coupling, neither edge is a threefold level that lies clear of the other bands, so no split-off energy is given."]}, "run_times": {"this_property": ["r²SCAN single point (22 atoms, 36 k-points): 12 s on 4 vCPUs (AMD EPYC).", "r²SCAN single point (22 atoms, 120 k-points): 12 s on 16 vCPUs (AMD EPYC).", "r²SCAN single point with band energies (22 atoms, 36 k-points, bands at 64 k-points): 11 s on 16 vCPUs (AMD EPYC).", "r²SCAN single point with band energies, 2 runs (22 atoms, 36 k-points): 15 s (bands at 6 k-points) and 15 s (bands at 10 k-points) on 4 vCPUs (AMD EPYC).", "r²SCAN+SOC single point with band energies (22 atoms, 36 k-points, with a search for the band edges over many further k-points): 21 s on 16 vCPUs (AMD EPYC).", "Together these used 15 vCPU-minutes."]}}